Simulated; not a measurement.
{"formula": "WMo", "space_group": "Cmmm", "property": "phonon-limited electrical resistivity", "method": {"name": "Harmonic phonons and their coupling to the electrons by linear response in PBEsol, with spin–orbit coupling, and then the Boltzmann equation, whose result our own script scales to the converged plasma energy", "program": "dft", "known_error": "In our tests on 16 heavy metals it gave 0.6 to 1.3 times the measured resistivities, and typically 0.85 times."}, "notes": ["W and Mo are ordered here on sites with like surroundings, over which a real sample may mix them at random. The resistivity is the ordered model's. Scattering by disorder is left out, and can far outweigh the phonons', so the disordered alloy's may be many times higher.", "The mesh of phonons stands for a supercell 13 Å wide. The electrons' smearing of 0.4 eV, with which the phonons were calculated, can hide a weak charge-density wave. For the sums over the Fermi surface, the phonons and their coupling were interpolated onto a much denser mesh.", "The resistivity that is given without an axis is the inverse of the conductivity's mean over directions, the mean free path is a mean too, and the plasma energy a root mean square.", "In our tests on 19 superconductors, which were without spin–orbit coupling, λ in PBEsol missed the value inferred from experiment by a factor of 1.4 on average.", "It's in PBEsol since we don't run r²SCAN's linear response with spin–orbit coupling."], "caution": "Some of these results are doubtful; see the notes after them.", "values": {"resistivity_300K_microohm_cm": 5.6, "resistivity_by_axis_300K_microohm_cm": {"a": 5.6, "b": 5.6, "c": 5.7}, "resistivity_rise_300K_percent_per_K": 0.38, "resistivity_77K_microohm_cm": 0.65, "resistivity_of_8nm_wire_along_best_of_three_axes_300K_microohm_cm": 15, "current_weighted_mean_free_path_300K_nm": 15, "drude_lifetime_300K_fs": 14, "electronic_thermal_conductivity_by_wiedemann_franz_300K_W_per_m_K": 130, "plasma_energy_eV": 7.8, "plasma_energy_by_axis_eV": {"a": 7.8, "b": 7.8, "c": 7.7}, "root_mean_square_fermi_speed_1e6_m_per_s": 0.85, "states_of_both_spins_at_fermi_level_per_eV_per_atom": 0.49, "electron_phonon_coupling_lambda": 0.34, "transport_electron_phonon_coupling": 0.32, "phonon_energy_below_which_half_of_the_transport_coupling_lies_meV": 22, "phonon_energy_below_which_half_of_the_resistivity_at_77K_lies_meV": 20}, "structure": {"cell": {"a": 3.159, "b": 4.471, "c": 4.468}, "sites": [["W", "2a", 0, 0, 0], ["Mo", "2c", 0.5, 0, 0.5]], "relaxed_in": "r²SCAN", "starting_structure": "a calculated one from the Materials Project"}, "ground_state": {"method": "r²SCAN", "program": "dft", "energy_above_hull_meV_per_atom": 7, "magnetic_order": "none"}, "notes_on_the_results": {"notes": ["The values aren't for the structure given, but for the one to which it relaxes again in PBEsol without spin–orbit coupling, where its volume is 1.6% smaller.", "In μΩ cm, the resistivity is 1207 times the transport coupling, λ_tr, over the square of the plasma energy in eV, times 0.94 for how fully 300 K excites the phonons, and times 0.94 for the rest: the current favours the states that scatter least, and the bands change within kT of the Fermi level. The rise with temperature and the value at 77 K are by Ziman's formula, which at 77 K lay 10 to 80% above the full Boltzmann equation in our tests.", "The wire is a square one along b, the best of three directions at right angles, whose walls scatter every electron diffusely. Wires in other directions may differ: in our two tests on cubic metals, they gave up to 7% more in NiAl, and about twice as much in ReO₃.", "The mean free path isn't scaled to the converged plasma energy, and its convergence with the mesh for the Fermi surface wasn't checked. With an eighth of the points on the mesh for the Fermi surface, the resistivity comes out 2% higher, and the wire's differs by 2%. The full mesh's density of states is within 3% of the converged one. The phonons' own mesh wasn't refined. The phonons were calculated directly at none of the wavevectors that would double the primitive cell, so an instability there could be missed.", "The remaining notes are on the crystal's structure and ground state.", "The crystal lies 7 meV per atom above another structure of this formula, one from OQMD in space group Pm-3m."]}, "run_times": {"this_property": ["PBEsol single point (2 atoms, 288 k-points): 2 s on 4 vCPUs (AMD EPYC 9R45).", "PBEsol relaxation, 2 runs (2 atoms): 7 s (2,916 k-points, 6 steps) and 11 s (6,912 k-points, 5 steps) on 4 vCPUs (AMD EPYC 9R45).", "PBEsol+SOC DFPT electron–phonon coupling with its ground state, Boltzmann resistivity and Eliashberg equations (2 atoms, 1,701 k-points, 63-point q-mesh, 32,256-point fine k- and q-mesh): 3.1 h on 60 vCPUs (Intel Xeon).", "Together these used 185 vCPU-hours."]}}